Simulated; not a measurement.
{"formula": "CuZn", "space_group": "Pm-3m", "property": "sound speeds, the Debye temperature, and rough estimates of the thermal conductivity", "method": {"name": "Christoffel's equation for sound, starting from the crystal as relaxed in r²SCAN+rVV10", "program": "dft", "run_in": "r²SCAN+rVV10", "by_quantity": ["Debye temperature, longitudinal speed of sound, transverse speed of sound: r²SCAN+rVV10, from the elastic constants"], "in_general": "The elastic constants, from strained cells in the ground state's own method, give the speeds and the Debye temperature. Cahill's model gives the conductivity of a glass, and Slack's formula a rough one for the crystal, with no scattering calculated and the anharmonicity guessed from Poisson's ratio. In our test on 51 measured crystals, with r²SCAN's elastic constants, Slack's was typically off by a factor of 2.6, either way. The ground state's own program gives the stresses. Our own scripts fit the elastic constants to them, and apply the published formulas."}, "structure": {"cell": {"a": 2.906}, "sites": [["Cu", "1a", 0, 0, 0], ["Zn", "1b", 0.5, 0.5, 0.5]], "relaxed_in": "r²SCAN+rVV10", "starting_structure": "a measured one from the Crystallography Open Database"}, "values": {"longitudinal_sound_speed_of_a_polycrystal_in_km/s": 4.77, "shear_sound_speed_of_a_polycrystal_in_km/s": 2.2, "Debye_mean_of_the_sound_speeds_in_km/s": 2.23, "highest_sound_speed_in_any_direction_in_km/s": 5.66, "lowest_sound_speed_in_any_direction_in_km/s": 0.99, "acoustic_impedance_of_a_polycrystal_in_MRayl": 41.6, "Debye_temperature_from_the_elastic_constants_in_K": 287, "least_lattice_thermal_conductivity_at_300_K_by_Cahill's_model_in_W/(m_K)": 0.87, "lattice_thermal_conductivity_at_300_K_by_Slack's_formula_in_W/(m_K)": null}, "notes_on_the_results": {"notes": ["Sound, from the elastic constants by the DFT code's r²SCAN+rVV10: in a polycrystal 4.77 km/s lengthwise and 2.20 in shear, from a bulk modulus of 142 GPa, a shear modulus of 42.1 GPa and a density of 8.72 g/cm³. Its acoustic impedance is 41.6 MRayl.", "The three waves' speeds in km/s are 4.20, 3.44 and 3.44 along a. Over all directions they range from 0.99 to 5.66.", "Debye temperature: 287 K, from a mean speed of 2.23 km/s, which is over the single crystal's directions and weights the slowest waves most.", "Cahill's model gives 0.87 W/(m K) at 300 K for the conductivity that its lattice would have as a glass, which is roughly the least that it could have.", "In r²SCAN+rVV10 it is a metal, whose electrons carry and scatter heat, so Slack's estimate is left out."]}, "run_times": {"this_calculation": ["r²SCAN+rVV10 relaxation in a fixed cell for the elastic constants, 2 runs (2 atoms, 28×28×28 k-mesh, 1 step): 42 to 45 s each on 16 vCPUs (AMD EPYC)."]}}